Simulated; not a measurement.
{"subject": "A step of wet etching: the Si–Si bond of SiH₂(SiH₃)–SiH₃, attacked in water by HF₂⁻, with 6 further water molecules", "context": "The cluster is a free molecule that stands for one site of silicon, with no lattice to hold it. The etchant is met in buffered and dilute HF. Clusters and etchants are crossed systematically, so this needn't be a workable etch, and one step's rate isn't a film's etch rate.", "cluster_smiles": "[SiH3][SiH2:1][SiH3:2]", "etchant_smiles": "[F-:3].F", "numbered_atoms": "1 is the centre, 2 leaves it, and 3 or an atom like it attacks. Protons on N, O, S and halogens are free to move, so the names are of the starting forms.", "total_charge": -1, "method": {"search": "A learned potential (OrbMol-v2), with a correction for the solvent that we fitted to DFT, searched at random for the complexes, intermediates and saddles, with protons passing directly or by way of the other molecules. It kept only paths on which the named etchant breaks the named bond, though a water may bind the centre too, and which leave the cluster's other bonds whole. So an attack by another of the molecules, on another bond or on a capping group may be faster. Most of that search ran on a quicker network that we taught to copy the potential, which then refined the lowest. All structures are closed shells, so no path by way of radicals, or of the solid's own electrons and holes, was searched.", "structures_and_vibrations": "B3LYP-D4 in PySCF, in a C-PCM continuum of water with SMD's radii (but at least 2 Å for metals), then converged the lowest candidates, followed each saddle downhill to both its ends by relaxations in short steps, and gave the vibrations, by differences of its forces. Its basis is def2-SVP on H to F, and def2-TZVP on heavier atoms without the main groups' f functions, with diffuse functions on N, chalcogens and halogens. Every structure, vibration and energy here is from DFT or beyond. ", "energies": "Final energies are single points by PySCF, in the def2-TZVPD basis with density fitting, in SMD's continuum of water at 25 °C, with SMD18's radii for Br and I and at least 2 Å for each metal. Elements past Kr have def2's scalar-relativistic core potentials, and there is no other relativity, no spin–orbit coupling and no counterpoise correction. The second continuum is C-PCM, with 1.2 times the van der Waals radii (1.32 Å for H, and at least 2.4 Å for metals) and no surface tensions. The values in a vacuum are on the same structures. There most ions with two or more negative charges don't bind their last electrons, which only the basis holds in. CCSD(T) is a composite estimate of its basis limit in a vacuum, with ωB97M-V's solvation energy added: Hartree–Fock in quadruple zeta, MP2's correlation extrapolated from triple and quadruple zeta (both by PySCF), and Psi4's DLPNO-CCSD(T) less its local MP2 in triple zeta, with its normal cut-offs, but for a tight one on pairs and looser ones on triples. The bases are jun-cc-pV(n+d)Z for H, B to F and Al to Cl, cc-pwCVnZ for the d block, and aug-cc-pwCVnZ less its highest diffuse shell for the heavier p block, with core potentials from Cu on. The d block's outer cores and the heavier p block's d shells are correlated, and other cores are frozen. On 14 small reactions of ours, the local approximation was 0.014 eV (0.6% of their mean size) from canonical CCSD(T) on average, and at most 0.04 eV (3%), and bound every complex a little too weakly.", "charges_and_bond_orders": "Charges, Wiberg's bond orders (both in intrinsic atomic orbitals) and frontier levels are ωB97M-V's in SMD. Atoms are numbered by their lines in that point's own structure, and angles are in degrees.", "free_energies": "A free energy adds to each method's energy the zero-point and thermal terms of a rigid rotor and harmonic oscillator, with Grimme's free-rotor entropy for soft modes, at 1 mol/L. Each state is the lowest arrangement that was found for it, with no symmetry number or entropy of conformers, so values are for one bond. Changes of conformer and of hydrogen bonds, the moves of protons away from an intermediate's centre or within the reactants' and products' complexes, and a metal's uptake of water are all taken to be fast.", "barriers_and_rates": "The barrier is the largest rise in free energy along the path, from the separate reactants, their complex, or any intermediate that is reached before that rise's top. B3LYP-D4, with estimated thermal terms, judges which minima off the path are so reached. But where such a minimum seemed deep enough to raise the barrier, and its way in lay within about 30 kJ/mol of that top, ωB97M-V at 25 °C settles it for all methods. Every method's barrier is along the path that is lowest by ωB97M-V, which needn't be its own lowest. Rates are Eyring's, with no tunnelling or recrossing. The continuum is that of pure water at 25 °C at every temperature, which is a rough stand-in for a hot or concentrated bath, and its own entropy is counted in the energy. Bringing molecules together costs a gas's entropy here, so a barrier from the separate reactants probably grows too fast with temperature, by roughly 15 kJ/mol in 100 K, and these rates give no reliable activation energy."}, "known_errors": "These calculations missed their check against measurements, in every method. On 31 measured rates of molecules in water, ωB97M-V's barriers are 13 kJ/mol (17%) off on average, which is over a hundredfold in rate. It orders 49 of 53 clearly different pairs of molecules' rates rightly, but its differences are about as far off as the measured ones are large. Against 19 etch rates of Si, Ge and their compounds, each taken as one site's barrier, it's 27 kJ/mol (30%) off, and orders only 16 of 21 clear pairs rightly, so it doesn't predict selectivities. Its 22 activation energies are 30 kJ/mol (51%) too low on average. No molecule tested an oxidation, fluoride's attack on Si, or any bond of Si or Ge but Si–O, and nothing tested HfO₂, ZrO₂, a low-k film or any III–V compound but AlN. For Si–Si and Si–H bonds, ωB97M-V's barriers are 4 kJ/mol (5%) off on average against five etch rates of silicon, in baths with no oxidant. In our own tests, three new searches in place of the one, with an earlier and less thorough way of following them up, moved 102 barriers by 4 kJ/mol (6%) on average, 13 of them by over 10, and by at most 26. Converging and vibrating the structures again in a triple-zeta basis on every atom moved 21 smaller cases' barriers by 1.2 kJ/mol (1.4%) on average, and by at most 4. The forces leave out the grid's response. Adding it, on a finer grid, moved 34 structures' free energies by 0.3 kJ/mol on average (0.4% of a typical barrier), and by at most 3.", "separate_reactants": {"about": "The zero of every level is the cluster alone at 1 mol/L, and the etchant together with its waters at 1 mol/L, each in the continuum.", "cluster": {"centre": "Si2", "centre's_charge": 0.2, "centre's_neighbours": [{"atoms": "Si2–Si3", "group": "SiH₃, which leaves", "length_ang": 2.348, "bond_order": 1.01, "charge": 0.4}, {"atoms": "Si2–Si1", "group": "SiH₃", "length_ang": 2.347, "bond_order": 1.01, "charge": 0.4, "angle_from_the_leaving_atom": 111}, {"atoms": "Si2–H7", "group": "H", "length_ang": 1.489, "bond_order": 0.96, "charge": -0.11, "angle_from_the_leaving_atom": 110}, {"atoms": "Si2–H8", "group": "H", "length_ang": 1.489, "bond_order": 0.96, "charge": -0.11, "angle_from_the_leaving_atom": 110}], "highest_filled_eV": -9.796, "lowest_empty_eV": 1.121}, "etchant_with_its_waters": {"molecules": "HF₂⁻ + 6 H₂O", "highest_filled_eV": -11.17}}, "mechanism": "associative: the centre takes a new group, and the bond breaks afterwards", "lowest_path_found": [{"point": "the reactants' complex", "molecules": "Si₃H₈ + HF₂⁻ + 6 H₂O", "free_energy_at_25_C_kJ_per_mol": {"ωB97M-V": 33.6, "PBE0-D3(BJ)": 34.3, "r²SCAN-D4": 38.8, "LC-ωPBE-D3(BJ)": 29.1, "ωB97M-V in C-PCM": 41.7}, "energy_without_thermal_terms_by_ωB97M-V_kJ_per_mol": -10.4, "centre": "Si2", "centre's_charge": 0.18, "centre's_neighbours": [{"atoms": "Si2–Si3", "group": "SiH₃, which leaves", "length_ang": 2.347, "bond_order": 1.01, "charge": 0.4}, {"atoms": "Si2–Si1", "group": "SiH₃", "length_ang": 2.348, "bond_order": 1.01, "charge": 0.39, "angle_from_the_leaving_atom": 110}, {"atoms": "Si2–H15", "group": "H", "length_ang": 1.489, "bond_order": 0.96, "charge": -0.11, "angle_from_the_leaving_atom": 109}, {"atoms": "Si2–H16", "group": "H", "length_ang": 1.482, "bond_order": 0.96, "charge": -0.11, "angle_from_the_leaving_atom": 110}]}, {"point": "saddle 1", "what": "Between the two ends of its descents, Si2–F5 forms.", "unstable_mode_per_cm": "95i", "that_mode_mostly_changes": ["Si2–F5"], "free_energy_at_25_C_kJ_per_mol": {"ωB97M-V": 81.6, "PBE0-D3(BJ)": 78.4, "r²SCAN-D4": 79.2, "LC-ωPBE-D3(BJ)": 78.3, "ωB97M-V in C-PCM": 89.2}, "energy_without_thermal_terms_by_ωB97M-V_kJ_per_mol": 30.4, "centre": "Si2", "centre's_charge": 0.39, "centre's_neighbours": [{"atoms": "Si2–Si3", "group": "SiH₃, which leaves", "length_ang": 2.343, "bond_order": 0.98, "charge": 0.37}, {"atoms": "Si2–Si1", "group": "SiH₃", "length_ang": 2.405, "bond_order": 0.9, "charge": 0.25, "angle_from_the_leaving_atom": 100}, {"atoms": "Si2–F5", "group": "F", "length_ang": 2.133, "bond_order": 0.17, "charge": -0.72, "hydrogen_bonds_accepted": 1, "angle_from_the_leaving_atom": 79}, {"atoms": "Si2–H15", "group": "H", "length_ang": 1.487, "bond_order": 0.93, "charge": -0.14, "angle_from_the_leaving_atom": 119}, {"atoms": "Si2–H16", "group": "H", "length_ang": 1.482, "bond_order": 0.93, "charge": -0.15, "angle_from_the_leaving_atom": 118}]}, {"point": "intermediate 1", "what": "an adduct", "molecules": "Si₃H₈F⁻ + HF + 6 H₂O", "free_energy_at_25_C_kJ_per_mol": {"ωB97M-V": 68.8, "PBE0-D3(BJ)": 67.4, "r²SCAN-D4": 71.2, "LC-ωPBE-D3(BJ)": 71.9, "ωB97M-V in C-PCM": 69.7}, "energy_without_thermal_terms_by_ωB97M-V_kJ_per_mol": 23.3, "centre": "Si2", "centre's_charge": 0.52, "centre's_neighbours": [{"atoms": "Si2–Si3", "group": "SiH₃, which leaves", "length_ang": 2.475, "bond_order": 0.81, "charge": 0.17}, {"atoms": "Si2–Si1", "group": "SiH₃", "length_ang": 2.344, "bond_order": 0.97, "charge": 0.33, "angle_from_the_leaving_atom": 91}, {"atoms": "Si2–F5", "group": "F", "length_ang": 1.869, "bond_order": 0.29, "charge": -0.69, "hydrogen_bonds_accepted": 1, "angle_from_the_leaving_atom": 176}, {"atoms": "Si2–H15", "group": "H", "length_ang": 1.492, "bond_order": 0.91, "charge": -0.17, "angle_from_the_leaving_atom": 92}, {"atoms": "Si2–H16", "group": "H", "length_ang": 1.488, "bond_order": 0.9, "charge": -0.18, "angle_from_the_leaving_atom": 89}]}, {"point": "held point 1", "what": "No lower saddle was found for this part, in which Si2–Si3 breaks and H20 moves from O7 to F4. In its place this is the structure relaxed with Si2–Si3 held apart, from which DFT falls to the bonded side when it's let go.", "force_left_on_that_bond_eV_per_ang": 0.08, "free_energy_at_25_C_kJ_per_mol": {"ωB97M-V": 109.1, "PBE0-D3(BJ)": 115.8, "r²SCAN-D4": 117.3, "LC-ωPBE-D3(BJ)": 123.0, "ωB97M-V in C-PCM": 109.9}, "energy_without_thermal_terms_by_ωB97M-V_kJ_per_mol": 79.5, "centre": "Si2", "centre's_charge": 0.9, "centre's_neighbours": [{"atoms": "Si2–Si3", "group": "SiH₃, which leaves", "length_ang": 4.617, "bond_order": 0, "charge": -0.3}, {"atoms": "Si2–Si1", "group": "SiH₃", "length_ang": 2.349, "bond_order": 0.98, "charge": 0.36, "angle_from_the_leaving_atom": 71}, {"atoms": "Si2–F5", "group": "F", "length_ang": 1.641, "bond_order": 0.6, "charge": -0.6, "hydrogen_bonds_accepted": 0, "angle_from_the_leaving_atom": 162}, {"atoms": "Si2–H15", "group": "H", "length_ang": 1.484, "bond_order": 0.92, "charge": -0.16, "angle_from_the_leaving_atom": 90}, {"atoms": "Si2–H16", "group": "H", "length_ang": 1.473, "bond_order": 0.92, "charge": -0.16, "angle_from_the_leaving_atom": 59}]}, {"point": "intermediate 2", "what": "an intermediate with the bond broken and a new group on the centre", "molecules": "Si₂H₅F + SiH₃⁻ + HF + 6 H₂O", "free_energy_at_25_C_kJ_per_mol": {"ωB97M-V": 103.3, "PBE0-D3(BJ)": 114.1, "r²SCAN-D4": 115.3, "LC-ωPBE-D3(BJ)": 120.7, "ωB97M-V in C-PCM": 102.8}, "energy_without_thermal_terms_by_ωB97M-V_kJ_per_mol": 59.0, "centre": "Si2", "centre's_charge": 0.88, "centre's_neighbours": [{"atoms": "Si2–Si3", "group": "SiH₃, which leaves", "length_ang": 3.944, "bond_order": 0, "charge": -0.28}, {"atoms": "Si2–Si1", "group": "SiH₃", "length_ang": 2.345, "bond_order": 0.98, "charge": 0.36, "angle_from_the_leaving_atom": 77}, {"atoms": "Si2–F4", "group": "F", "length_ang": 1.661, "bond_order": 0.56, "charge": -0.62, "hydrogen_bonds_accepted": 0, "angle_from_the_leaving_atom": 90}, {"atoms": "Si2–H15", "group": "H", "length_ang": 1.472, "bond_order": 0.92, "charge": -0.16, "angle_from_the_leaving_atom": 48}, {"atoms": "Si2–H16", "group": "H", "length_ang": 1.48, "bond_order": 0.92, "charge": -0.16, "angle_from_the_leaving_atom": 159}]}, {"point": "held point 2", "what": "No lower saddle was found for this part, in which Si2–F5 forms and H28 moves from F5 to O9. In its place this is the structure relaxed with Si2–F5 held apart, from which DFT falls to the bonded side when it's let go.", "force_left_on_that_bond_eV_per_ang": 0.09, "free_energy_at_25_C_kJ_per_mol": {"ωB97M-V": 111.5, "PBE0-D3(BJ)": 118.3, "r²SCAN-D4": 119.6, "LC-ωPBE-D3(BJ)": 128.3, "ωB97M-V in C-PCM": 112.4}, "energy_without_thermal_terms_by_ωB97M-V_kJ_per_mol": 73.9, "centre": "Si2", "centre's_charge": 0.9, "centre's_neighbours": [{"atoms": "Si2–Si3", "group": "SiH₃, which leaves", "length_ang": 4.064, "bond_order": 0, "charge": -0.28}, {"atoms": "Si2–Si1", "group": "SiH₃", "length_ang": 2.35, "bond_order": 0.98, "charge": 0.36, "angle_from_the_leaving_atom": 94}, {"atoms": "Si2–F4", "group": "F", "length_ang": 1.645, "bond_order": 0.59, "charge": -0.6, "hydrogen_bonds_accepted": 0, "angle_from_the_leaving_atom": 86}, {"atoms": "Si2–F5", "group": "FH", "length_ang": 3.277, "bond_order": 0, "charge": -0.6, "hydrogen_bonds_accepted": 1, "angle_from_the_leaving_atom": 91}, {"atoms": "Si2–H15", "group": "H", "length_ang": 1.483, "bond_order": 0.92, "charge": -0.15, "angle_from_the_leaving_atom": 146}, {"atoms": "Si2–H16", "group": "H", "length_ang": 1.476, "bond_order": 0.92, "charge": -0.16, "angle_from_the_leaving_atom": 36}]}, {"point": "intermediate 3", "what": "an intermediate with the bond broken and a new group on the centre", "molecules": "Si₂H₅F₂⁻ + SiH₃⁻ + H₃O⁺ + 5 H₂O", "free_energy_at_25_C_kJ_per_mol": {"ωB97M-V": 97.9, "PBE0-D3(BJ)": 107.1, "r²SCAN-D4": 105.6, "LC-ωPBE-D3(BJ)": 114.9, "ωB97M-V in C-PCM": 105.2}, "energy_without_thermal_terms_by_ωB97M-V_kJ_per_mol": 48.3, "centre": "Si2", "centre's_charge": 0.95, "centre's_neighbours": [{"atoms": "Si2–Si3", "group": "SiH₃, which leaves", "length_ang": 4.638, "bond_order": 0, "charge": -0.27}, {"atoms": "Si2–Si1", "group": "SiH₃", "length_ang": 2.351, "bond_order": 0.96, "charge": 0.3, "angle_from_the_leaving_atom": 63}, {"atoms": "Si2–F4", "group": "F", "length_ang": 1.737, "bond_order": 0.46, "charge": -0.68, "hydrogen_bonds_accepted": 0, "angle_from_the_leaving_atom": 93}, {"atoms": "Si2–F5", "group": "F", "length_ang": 1.932, "bond_order": 0.31, "charge": -0.63, "hydrogen_bonds_accepted": 2, "angle_from_the_leaving_atom": 87}, {"atoms": "Si2–H15", "group": "H", "length_ang": 1.485, "bond_order": 0.91, "charge": -0.19, "angle_from_the_leaving_atom": 173}, {"atoms": "Si2–H16", "group": "H", "length_ang": 1.483, "bond_order": 0.91, "charge": -0.19, "angle_from_the_leaving_atom": 59}]}, {"point": "saddle 2", "what": "Between the two ends of its descents, H28 moves from O9 to O11 and H31 moves from O11 to Si3.", "unstable_mode_per_cm": "516i", "that_mode_mostly_changes": ["O11–H28", "O9–H28"], "free_energy_at_25_C_kJ_per_mol": {"ωB97M-V": 97.5, "PBE0-D3(BJ)": 105.0, "r²SCAN-D4": 101.9, "LC-ωPBE-D3(BJ)": 114.4, "ωB97M-V in C-PCM": 98.7}, "energy_without_thermal_terms_by_ωB97M-V_kJ_per_mol": 57.4, "note": "By ωB97M-V, with the thermal terms, it lies under a neighbouring minimum, and so is no barrier from that side.", "centre": "Si2", "centre's_charge": 0.93, "centre's_neighbours": [{"atoms": "Si2–Si3", "group": "SiH₃, which leaves", "length_ang": 4.324, "bond_order": 0, "charge": -0.27}, {"atoms": "Si2–Si1", "group": "SiH₃", "length_ang": 2.348, "bond_order": 0.96, "charge": 0.34, "angle_from_the_leaving_atom": 162}, {"atoms": "Si2–F4", "group": "F", "length_ang": 1.955, "bond_order": 0.3, "charge": -0.62, "hydrogen_bonds_accepted": 2, "angle_from_the_leaving_atom": 79}, {"atoms": "Si2–F5", "group": "F", "length_ang": 1.73, "bond_order": 0.46, "charge": -0.67, "hydrogen_bonds_accepted": 0, "angle_from_the_leaving_atom": 101}, {"atoms": "Si2–H15", "group": "H", "length_ang": 1.482, "bond_order": 0.91, "charge": -0.19, "angle_from_the_leaving_atom": 57}, {"atoms": "Si2–H16", "group": "H", "length_ang": 1.483, "bond_order": 0.91, "charge": -0.19, "angle_from_the_leaving_atom": 61}], "other_changing_bonds": [{"atoms": "Si3–H31", "length_ang": 2.254, "bond_order": 0.21}, {"atoms": "O9–H28", "length_ang": 1.168, "bond_order": 0.46}, {"atoms": "O11–H28", "length_ang": 1.258, "bond_order": 0.38}, {"atoms": "O11–H31", "length_ang": 1.027, "bond_order": 0.67}]}, {"point": "the products' complex", "molecules": "Si₂H₅F₂⁻ + SiH₄ + 6 H₂O", "free_energy_at_25_C_kJ_per_mol": {"ωB97M-V": -58.9, "PBE0-D3(BJ)": -27.3, "r²SCAN-D4": -36.9, "LC-ωPBE-D3(BJ)": -43.7, "ωB97M-V in C-PCM": -53.6}, "energy_without_thermal_terms_by_ωB97M-V_kJ_per_mol": -103.0, "centre": "Si2", "centre's_charge": 0.94, "centre's_neighbours": [{"atoms": "Si2–Si3", "group": "SiH₄, which leaves", "length_ang": 4.066, "bond_order": 0, "charge": 0.57}, {"atoms": "Si2–Si1", "group": "SiH₃", "length_ang": 2.354, "bond_order": 0.96, "charge": 0.31}, {"atoms": "Si2–F4", "group": "F", "length_ang": 1.745, "bond_order": 0.45, "charge": -0.68, "hydrogen_bonds_accepted": 0}, {"atoms": "Si2–F5", "group": "F", "length_ang": 1.904, "bond_order": 0.33, "charge": -0.61, "hydrogen_bonds_accepted": 3}, {"atoms": "Si2–H15", "group": "H", "length_ang": 1.485, "bond_order": 0.91, "charge": -0.19}, {"atoms": "Si2–H16", "group": "H", "length_ang": 1.484, "bond_order": 0.9, "charge": -0.19}]}], "barrier": {"at_25_C_kJ_per_mol": {"ωB97M-V": 111.5, "PBE0-D3(BJ)": 118.3, "r²SCAN-D4": 119.6, "LC-ωPBE-D3(BJ)": 128.3, "ωB97M-V in C-PCM": 112.4}, "range_over_the_methods_kJ_per_mol": 16.8, "that_range_as_percent_of_ωB97M-V's_barrier": 15, "by_ωB97M-V_it_runs": "from the separate reactants to held point 2", "its_parts_by_ωB97M-V_kJ_per_mol": {"energy_in_a_vacuum": 66.7, "the_continuum": 7.2, "zero_point_energy": -6.7, "thermal_enthalpy": 5.2, "minus_T_times_entropy": 39.1}, "the_same_rise_by_the_structures'_B3LYP-D4_kJ_per_mol": 128.7}, "rates": [{"celsius": 25, "barrier_by_ωB97M-V_kJ_per_mol": 111.5, "log10_of_the_rate_per_second_with_1_mol_per_L_of_etchant": {"ωB97M-V": -6.7, "PBE0-D3(BJ)": -7.9, "r²SCAN-D4": -8.2, "LC-ωPBE-D3(BJ)": -9.7, "ωB97M-V in C-PCM": -6.9}, "log10_of_the_dilute_rate_constant_from_the_separate_reactants_by_ωB97M-V_L_per_mol_s": -6.7}, {"celsius": 80, "barrier_by_ωB97M-V_kJ_per_mol": 119.9, "log10_of_the_rate_per_second_with_1_mol_per_L_of_etchant": {"ωB97M-V": -4.9, "PBE0-D3(BJ)": -5.9, "r²SCAN-D4": -6.1, "LC-ωPBE-D3(BJ)": -7.4, "ωB97M-V in C-PCM": -5.0}}], "another_path": {"mechanism": "direct: no adduct of the new group was found to lie on the path", "points": ["the reactants' complex", {"point": "held point 3", "what": "No lower saddle was found for this part, in which Si2–F5 forms, Si2–Si3 breaks and H20 moves from O7 to F4. In its place this is the structure relaxed with Si2–Si3 held apart, from which DFT falls to the bonded side when it's let go.", "force_left_on_that_bond_eV_per_ang": 0.12, "free_energy_at_25_C_kJ_per_mol": {"ωB97M-V": 110.1, "PBE0-D3(BJ)": 117.7, "r²SCAN-D4": 119.3, "LC-ωPBE-D3(BJ)": 124.3, "ωB97M-V in C-PCM": 111.9}, "energy_without_thermal_terms_by_ωB97M-V_kJ_per_mol": 77.9, "centre": "Si2", "centre's_charge": 0.89, "centre's_neighbours": [{"atoms": "Si2–Si3", "group": "SiH₃, which leaves", "length_ang": 4.216, "bond_order": 0.03, "charge": -0.31}, {"atoms": "Si2–Si1", "group": "SiH₃", "length_ang": 2.352, "bond_order": 0.98, "charge": 0.35, "angle_from_the_leaving_atom": 65}, {"atoms": "Si2–F5", "group": "F", "length_ang": 1.645, "bond_order": 0.59, "charge": -0.6, "hydrogen_bonds_accepted": 0, "angle_from_the_leaving_atom": 168}, {"atoms": "Si2–H15", "group": "H", "length_ang": 1.486, "bond_order": 0.92, "charge": -0.16, "angle_from_the_leaving_atom": 87}, {"atoms": "Si2–H16", "group": "H", "length_ang": 1.472, "bond_order": 0.92, "charge": -0.16, "angle_from_the_leaving_atom": 70}]}, "intermediate 2", "held point 2", "intermediate 3", "saddle 2", "the products' complex"], "barrier_at_25_C_kJ_per_mol": {"ωB97M-V": 111.5, "PBE0-D3(BJ)": 118.3, "r²SCAN-D4": 119.6, "LC-ωPBE-D3(BJ)": 128.3, "ωB97M-V in C-PCM": 112.4}}, "net_reaction": {"about": "That bond's reaction with the neutral reagent, between separate molecules in the continuum with no explicit water, each at 1 mol/L but for water, which is pure. Against eight measured equilibria, ωB97M-V's net reactions are 28 kJ/mol (109%) too favourable for the four in which HF replaces a borate's OH, and 6 (47%) off on average for the rest. Against the NBS tables (Wagman et al., J. Phys. Chem. Ref. Data 11, Suppl. 2, 1982), ωB97M-V in SMD hydrates a lone HF 14 kJ/mol (43%) too weakly, and a water 4 kJ/mol (16%) too strongly, which by itself makes the side with HF too high.", "smiles": "F + [SiH3][SiH2][SiH3] >> F[SiH2][SiH3] + [SiH4]", "free_energy_at_25_C_kJ_per_mol": {"ωB97M-V": -104.9, "PBE0-D3(BJ)": -81.4, "r²SCAN-D4": -97.3, "LC-ωPBE-D3(BJ)": -89.7, "CCSD(T)": -98.3, "ωB97M-V in C-PCM": -106.2}, "energy_without_thermal_terms_by_ωB97M-V_kJ_per_mol": -98.1}, "other_saddles_or_held_points": {"about": "These are the structures' own B3LYP-D4 energies, with no thermal terms, above the reactants' complex. None is on the paths above.", "list": [{"between": ["intermediate 2", "an intermediate with the bond broken and a new group on the centre"], "is_a_saddle": false, "energy_kJ_per_mol": 94.9, "changing_bonds_ang": ["Si–O 3.37"]}, {"between": ["the products' complex", "intermediate 2"], "is_a_saddle": true, "energy_kJ_per_mol": 103.8, "changing_bonds_ang": ["Si–O 2.54", "Si–H 1.81", "F–H 1.09", "O–H 1.27", "O–H 1.29"]}, {"between": ["the products' complex", "an intermediate with the bond broken and a new group on the centre"], "is_a_saddle": true, "energy_kJ_per_mol": 113.0, "changing_bonds_ang": ["Si–H 1.84", "O–H 1.02", "O–H 1.56", "O–H 1.25"]}]}, "starts_in_the_search": 8337, "doubts": ["Some of these results are doubtful; see the notes after them."], "series": ["Si–SiH₃, with H or SiH₃ on the centre, in which what changes is the number of SiH₃ groups on the centre", "Si(SiH₃)–SiH₃, with H or OH on the centre, in which what changes is the number of OH groups on the centre", "Si(SiH₃)–SiH₃, with H or F on the centre, in which what changes is the number of F groups on the centre", "MH₂ with two M′H₃ groups, one of which leaves, in which what changes is the elements M and M′", "SiH₂(SiH₃)–SiH₃ with each etchant"], "structures_ang": {"the separate cluster": ["Si 0.111 -1.782 0.814", "Si -0.860 0.305 0.353", "Si 0.521 1.559 -1.073", "H 0.327 -2.533 -0.451", "H 1.427 -1.596 1.481", "H -0.759 -2.597 1.703", "H -2.189 0.105 -0.289", "H -1.071 1.049 1.626", "H -0.070 2.893 -1.359", "H 0.709 0.839 -2.360", "H 1.854 1.757 -0.445"], "the reactants' complex": ["Si 0.577 -2.535 1.831", "Si 0.267 -1.854 -0.394", "Si 2.305 -1.995 -1.551", "F -3.021 1.182 -0.647", "F -2.438 0.227 -2.662", "O -0.310 1.168 2.309", "O 2.194 1.140 1.142", "O -2.615 -0.109 1.640", "O -1.125 2.904 0.209", "O 1.175 2.265 -1.213", "O 0.192 0.814 -3.369", "H -0.676 -2.418 2.624", "H 1.630 -1.716 2.486", "H 1.013 -3.958 1.860", "H -0.730 -2.754 -1.037", "H -0.258 -0.469 -0.440", "H 2.126 -1.832 -3.017", "H 3.242 -0.948 -1.068", "H 2.929 -3.323 -1.305", "H -2.708 0.661 -1.733", "H -1.109 0.609 2.125", "H -0.367 1.406 3.246", "H 2.634 0.281 1.218", "H 1.327 1.034 1.598", "H -2.801 0.298 0.757", "H -2.597 -1.065 1.486", "H -0.826 2.437 1.018", "H -1.842 2.325 -0.140", "H 1.638 1.785 -0.491", "H 0.335 2.555 -0.781", "H 0.566 1.288 -2.590", "H -0.725 0.595 -3.109"], "saddle 1": ["Si 2.296 0.887 -1.833", "Si 0.939 -1.004 -1.223", "Si -0.349 -1.242 -3.165", "F -1.868 1.650 1.660", "F -0.270 -2.677 -0.688", "O 1.050 -0.988 2.879", "O -1.494 -0.569 2.552", "O 0.359 2.766 0.878", "O 2.294 1.278 2.090", "O -3.016 0.631 -0.505", "O -2.359 -1.866 0.542", "H 3.015 0.742 -3.139", "H 1.497 2.150 -1.980", "H 3.370 1.239 -0.845", "H 2.039 -1.973 -0.971", "H 0.301 -0.393 -0.033", "H -1.805 -1.134 -2.871", "H -0.048 -0.209 -4.201", "H -0.118 -2.565 -3.809", "H -1.630 0.423 2.204", "H 1.542 -0.182 2.562", "H 1.331 -1.705 2.288", "H -0.495 -0.734 2.668", "H -1.825 -1.169 1.771", "H 0.395 2.694 -0.088", "H -0.504 2.346 1.141", "H 1.616 1.825 1.613", "H 2.989 1.116 1.433", "H -1.553 -2.208 0.045", "H -2.584 1.090 0.259", "H -2.648 -1.067 0.042", "H -2.466 0.848 -1.274"], "intermediate 1": ["Si -3.447 -0.855 -0.675", "Si -1.577 0.158 -1.661", "Si -0.738 -2.028 -2.461", "F 2.204 2.161 -1.034", "F -2.093 1.847 -1.049", "O -1.116 2.133 1.445", "O 1.469 2.670 1.151", "O 1.652 -1.257 1.233", "O 2.582 0.818 2.753", "O -0.800 -0.499 2.244", "O 2.530 -0.515 -1.219", "H -2.992 -1.727 0.451", "H -4.130 -1.761 -1.645", "H -4.496 0.044 -0.111", "H -1.658 0.684 -3.055", "H -0.326 0.332 -0.875", "H 0.669 -1.921 -3.002", "H -1.475 -2.702 -3.586", "H -0.605 -3.116 -1.431", "H 0.483 2.497 1.243", "H -1.506 2.079 0.541", "H -1.057 1.193 1.744", "H 1.851 2.394 -0.029", "H 1.911 2.023 1.770", "H 1.945 -1.040 0.307", "H 1.938 -2.168 1.397", "H 3.551 0.840 2.746", "H 2.334 0.000 2.254", "H 2.390 0.461 -1.221", "H 0.036 -0.815 1.827", "H 1.964 -0.858 -1.930", "H -1.493 -1.069 1.875"], "held point 1": ["Si 1.304 -2.635 -1.581", "Si 1.744 -1.082 0.126", "Si -0.441 1.043 -3.343", "F -2.441 1.667 1.634", "F 2.046 -1.882 1.526", "O 1.213 1.046 3.262", "O -1.250 0.048 2.889", "O -0.690 2.549 -0.269", "O -2.089 -0.889 -1.083", "O 1.651 2.669 1.116", "O -1.308 -2.072 1.256", "H 0.089 -3.436 -1.290", "H 1.117 -1.901 -2.858", "H 2.464 -3.555 -1.722", "H 2.976 -0.303 -0.160", "H 0.627 -0.159 0.388", "H -0.730 -0.029 -4.388", "H -0.900 2.245 -4.163", "H 1.054 1.177 -3.617", "H -1.901 0.940 2.207", "H 1.431 1.612 2.476", "H 1.922 0.389 3.312", "H -0.309 0.360 3.010", "H -1.221 -0.774 2.322", "H -0.711 1.943 -1.051", "H -1.360 2.197 0.357", "H -2.331 -1.558 -1.743", "H -1.547 -0.228 -1.594", "H -1.575 -1.666 0.393", "H 2.368 2.359 0.543", "H -2.029 -2.678 1.484", "H 0.829 2.601 0.562"], "intermediate 2": ["Si 0.890 -1.440 -2.972", "Si 1.023 -1.462 -0.631", "Si 1.316 2.381 -1.469", "F 2.643 -1.516 -0.267", "F -0.472 -2.168 2.980", "O -1.584 -1.291 -1.014", "O 0.666 1.923 2.237", "O -1.966 1.432 1.585", "O -2.170 -1.217 1.634", "O -1.830 1.400 -1.212", "O 1.648 -0.495 3.137", "H 0.242 -2.700 -3.432", "H 2.247 -1.385 -3.580", "H 0.093 -0.299 -3.482", "H 0.561 -0.255 0.075", "H 0.515 -2.709 -0.017", "H 2.206 1.250 -1.986", "H 2.008 2.504 -0.104", "H 2.078 3.529 -2.131", "H -1.998 -1.391 0.672", "H -1.760 -0.336 -1.215", "H -2.094 -1.807 -1.657", "H 1.053 1.061 2.526", "H 1.105 2.123 1.388", "H -1.027 1.631 1.830", "H -1.988 1.523 0.605", "H -2.114 -0.215 1.701", "H -1.235 -1.738 2.356", "H -2.420 1.872 -1.821", "H -0.907 1.786 -1.375", "H 0.914 -1.146 3.059", "H 2.358 -0.845 2.579"], "held point 2": ["Si 2.810 -2.671 -0.272", "Si 0.822 -2.127 -1.401", "Si 1.617 1.859 -1.410", "F 1.171 -2.091 -3.008", "F -0.419 -1.912 1.624", "O -2.794 -0.457 -1.666", "O -0.233 2.087 3.053", "O -2.427 1.638 1.449", "O -2.483 -0.973 0.965", "O -1.691 2.014 -1.208", "O 1.345 0.114 2.014", "H 3.395 -3.893 -0.886", "H 2.532 -2.939 1.161", "H 3.791 -1.563 -0.385", "H -0.225 -3.167 -1.254", "H 0.278 -0.794 -1.074", "H 2.635 2.991 -1.547", "H 2.175 0.975 -2.524", "H 2.345 1.133 -0.273", "H -2.477 -0.005 1.237", "H -2.374 0.438 -1.622", "H -2.301 -0.941 -2.344", "H 0.386 1.399 2.694", "H 0.203 2.934 2.877", "H -1.648 1.854 2.017", "H -2.161 1.890 0.534", "H -2.568 -0.934 -0.026", "H -1.366 -1.484 1.303", "H -1.993 2.783 -1.719", "H -0.680 2.026 -1.284", "H 1.612 0.441 1.134", "H 0.723 -0.628 1.839"], "intermediate 3": ["Si -0.076 -1.787 -1.229", "Si 1.916 -2.542 -0.235", "Si 1.912 1.729 -2.043", "F 2.574 -3.260 -1.674", "F 1.216 -1.758 1.386", "O -3.165 0.876 -0.765", "O -0.614 2.050 1.592", "O -2.458 0.343 1.844", "O -1.238 -2.025 2.402", "O -1.011 2.669 -0.897", "O 1.644 0.853 1.570", "H -1.219 -2.629 -0.767", "H -0.075 -1.855 -2.717", "H -0.391 -0.391 -0.837", "H 1.917 -3.824 0.514", "H 3.070 -1.628 -0.050", "H 2.810 1.403 -0.841", "H 2.990 2.453 -2.847", "H 2.049 0.367 -2.717", "H -2.052 -0.551 1.987", "H -3.060 0.165 -1.415", "H -2.414 1.490 -0.934", "H 0.297 1.562 1.598", "H -0.761 2.370 0.636", "H -1.359 1.332 1.757", "H -2.781 0.367 0.910", "H -0.324 -1.980 2.030", "H -1.646 -2.791 1.971", "H -0.128 2.437 -1.356", "H -1.183 3.599 -1.114", "H 2.063 1.081 0.716", "H 1.494 -0.124 1.524"], "saddle 2": ["Si -2.265 -0.016 -3.906", "Si -0.075 -0.031 -3.059", "Si 3.289 0.302 -0.362", "F -0.978 0.257 -1.350", "F 0.735 -0.290 -4.567", "O 0.103 2.040 0.346", "O -2.333 -0.791 2.390", "O -0.610 1.268 2.822", "O -0.925 -1.673 0.348", "O 1.175 -0.641 3.644", "O 1.335 -1.805 1.219", "H -2.948 1.272 -3.592", "H -2.352 -0.208 -5.382", "H -3.079 -1.096 -3.277", "H 0.616 1.251 -2.781", "H 0.463 -1.265 -2.437", "H 4.708 0.619 0.105", "H 3.578 0.280 -1.859", "H 2.780 1.749 -0.312", "H -1.510 -1.367 1.111", "H -0.317 1.417 -0.293", "H 1.060 1.917 0.201", "H -1.813 0.025 2.604", "H -3.214 -0.479 2.135", "H -0.335 1.596 1.921", "H -0.816 2.055 3.349", "H -0.961 -0.943 -0.337", "H 0.169 -1.727 0.753", "H 0.534 0.083 3.437", "H 0.725 -1.198 4.297", "H 1.958 -1.182 0.692", "H 1.303 -1.419 2.140"], "the products' complex": ["Si 3.240 -0.723 -0.006", "Si 1.482 -1.779 -1.161", "Si 1.378 1.921 -2.842", "F 2.589 -2.487 -2.310", "F 0.247 -1.035 0.082", "O -2.391 1.835 -0.932", "O -1.431 0.577 3.142", "O -0.296 1.593 0.812", "O -3.603 -0.697 1.960", "O -2.439 -0.925 -0.514", "O 0.345 -1.555 2.741", "H 4.185 -0.065 -0.952", "H 4.037 -1.738 0.745", "H 2.805 0.302 0.981", "H 0.982 -3.104 -0.714", "H 0.719 -1.059 -2.210", "H 1.652 3.332 -3.216", "H -0.073 1.654 -2.981", "H 2.143 1.020 -3.737", "H 0.031 0.733 0.480", "H -2.025 2.079 -1.795", "H -1.615 1.852 -0.313", "H -0.789 -0.169 3.137", "H -2.255 0.175 2.779", "H -0.724 1.350 1.669", "H -2.493 0.022 -0.782", "H -4.396 -0.153 1.841", "H -3.226 -0.806 1.049", "H -1.488 -1.051 -0.312", "H 1.795 1.701 -1.438", "H 1.253 -1.382 3.030", "H 0.360 -1.417 1.768"], "held point 3": ["Si 2.593 0.763 -1.766", "Si 1.810 -0.986 -0.402", "Si -1.114 0.802 -2.858", "F -2.518 1.986 1.985", "F 2.984 -1.355 0.689", "O 0.481 -0.332 3.304", "O -2.006 -0.309 2.270", "O -0.452 2.322 0.188", "O -1.071 -3.701 -0.648", "O 1.636 1.614 1.797", "O -2.170 -1.165 -0.241", "H 4.082 0.752 -1.698", "H 2.198 0.525 -3.177", "H 2.114 2.095 -1.333", "H 1.611 -2.226 -1.196", "H 0.601 -0.701 0.387", "H -2.542 1.009 -3.353", "H -0.498 2.035 -3.507", "H -0.685 -0.213 -3.910", "H -2.296 0.947 2.138", "H 0.955 0.366 2.782", "H 0.961 -1.154 3.123", "H -1.074 -0.372 2.619", "H -2.002 -0.681 1.339", "H -0.620 1.716 -0.575", "H -1.246 2.246 0.758", "H -0.808 -4.081 0.205", "H -0.240 -3.629 -1.143", "H -1.751 -2.042 -0.403", "H 1.877 2.414 2.289", "H -1.711 -0.539 -0.854", "H 0.900 1.893 1.193"]}, "notes_on_the_results": {"doubts": ["The highest point of the climb is held point 2, and no saddle, so the barrier is only a rough one."]}, "run_times": ["search by a learned potential (OrbMol-v2) plus a model of solvation (32 atoms): 822 s on 32 vCPUs (Intel Xeon).", "convergence of saddles, with the descents to their ends, by B3LYP-D4 in C-PCM water, in PySCF, 8 runs (32 atoms): 665 to 1,334 s each on 16 vCPUs (AMD EPYC, Intel Xeon).", "relaxation of the lowest candidates by B3LYP-D4 in C-PCM water, in PySCF, 6 runs (32 atoms): 133 to 706 s each on 16 vCPUs (AMD EPYC, Intel Xeon).", "vibrations by B3LYP-D4 in C-PCM water, in PySCF, 10 runs (32 atoms): 569 to 1,547 s each on 32 vCPUs (AMD EPYC).", "search by a learned potential (OrbMol-v2) plus a model of solvation, 2 runs (11 to 21 atoms): 46 to 1,103 s each on 16 vCPUs (AMD EPYC).", "relaxation of the lowest candidates by B3LYP-D4 in C-PCM water, in PySCF, 5 runs (2 to 21 atoms): 12 to 281 s each on 4 vCPUs (AMD EPYC).", "vibrations by B3LYP-D4 in C-PCM water, in PySCF, 4 runs (2 to 11 atoms): 7 to 121 s each on 4 vCPUs (AMD EPYC).", "vibrations by B3LYP-D4 in C-PCM water, in PySCF (21 atoms): 340 s on 16 vCPUs (AMD EPYC).", "search by a learned potential (OrbMol-v2) plus a model of solvation, 3 runs (2 to 8 atoms): 11 to 25 s each on 4 vCPUs (AMD EPYC).", "def2-TZVPD single points in PySCF, in four functionals in SMD water, and in ωB97M-V also in C-PCM and a vacuum, 10 runs (32 atoms): 495 to 803 s each on 8 vCPUs (AMD EPYC, Intel Xeon).", "def2-TZVPD single points in PySCF, in four functionals in SMD water, and in ωB97M-V also in C-PCM and a vacuum, 5 runs (2 to 21 atoms): 11 to 374 s each on 4 vCPUs (AMD EPYC)."]}